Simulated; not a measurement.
{"formula": "CsNpSe2F", "space_group": "P2_1/m", "property": "Bader charges", "method": {"name": "r²SCAN+rVV10, with Bader's analysis of the density", "program": "our DFT code", "known_error": "In our tests on over 100 crystals, our DFT code's and VASP's mean charges of an element differed by 0.01 e in the median, and by about 0.3 e at most, in perchlorates, where our DFT code's match a calculation with all the electrons."}, "notes": ["A Bader charge is not an oxidation state: in a salt it's usually smaller, and in an alloy it also counts how the atoms share the space.", "Our own script averages the atoms' charges, and gives any maximum of the density on a bond between two like atoms of a non-metal or metalloid to those atoms.", "The values leave out spin–orbit coupling.", "The remaining notes are on the crystal's structure and ground state.", "A partly filled 5f shell has several states in r²SCAN, and a calculation can end in one that is up to 0.1 eV per atom above the lowest, with another gap and another ranking of the magnetic orders.", "The ground state's moments on neptunium are the spins alone, without the orbital moments that spin–orbit coupling brings. The real moments on neptunium, and their order, may be quite different, or they may vanish.", "r²SCAN puts the filled 5f levels of neptunium too high and the empty ones too low, so the real gap may be much wider than r²SCAN's.", "With spin–orbit coupling a gap in r²SCAN+rVV10 is usually too narrow, so it needn't be nearer the real one than the gap without.", "r²SCAN+rVV10 can choose the wrong magnetic order, or give one to a crystal that really has none."], "caution": "The crystal's structure or ground state is in some doubt; see the notes after the results.", "structure": {"cell": {"a": 8.088, "b": 4.225, "c": 9.607, "beta": 105.44}, "sites": [["Cs", "2e", 0.2018, 0.25, 0.3199], ["Np", "2e", 0.3182, 0.25, 0.8355], ["Se", "2e", 0.673, 0.25, 0.3538], ["Se", "2e", 0.6846, 0.25, 0.9615], ["F", "2e", 0.0475, 0.25, 0.7769]], "relaxed_in": "r²SCAN+rVV10", "starting_structure": "a calculated one from the Alexandria database"}, "values": {"mean_charges_e": {"Cs": 0.85, "Np": 2.08, "Se": -1.09, "F": -0.76}, "mean_basin_volumes_Å3": {"Cs": 38.2, "Np": 20.0, "Se": 40.1, "F": 17.3}}, "ground_state": {"method": "r²SCAN+rVV10", "program": "our DFT code", "energy_above_hull_meV_per_atom": 12, "magnetic_order": "antiferromagnetic", "kind_of_order_is_decided_in_this_method": false}, "notes_on_the_results": {"notes": ["The remaining notes are on the crystal's structure and ground state.", "The magnetic order is undecided, since the lowest states are too close to rank with confidence."]}, "run_times": {"this_property": ["Our DFT code, r²SCAN+rVV10 single point with Bader charges (10 atoms, 144 k-points, spin-polarised): 3.1 min on 16 vCPUs (Intel Xeon)."]}}